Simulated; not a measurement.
{"series": "Rh(acac)* + O* → Rh(CH3C(O)CHC(CH2)O)* + OH* (acac is acetylacetonate, C5H7O2), on the clean faces of conductors", "what_changes": "the face", "about": "These values are gathered from the members' own records, and the series may have further members that aren't given here. A pair of members is compared in the methods that have both. The methods disagree on it if two put it in opposite orders, each by more than any stated margin, and it's otherwise too close to tell if one is within that margin. Signs are counted likewise. A percentage is null where the mean size is within the margin. Agreement between methods doesn't show that they're right.", "quantities": [{"quantity": "the reaction's energy, in eV", "methods_and_checks": ["Plane-wave PAW DFT. rev-vdW-DF2 made the structures and vibrations, from starts that learned potentials proposed, and r²SCAN+rVV10, optB88-vdW and RPBE are single points on those structures. optB88-vdW is close kin to rev-vdW-DF2, so their agreement shows little, and RPBE has no dispersion, so it binds large fragments too weakly. A star marks what is adsorbed. Each fragment is alone in its cell on a clean face, where a film that grows is crowded and rough. Energies are electronic, with no zero-point energy unless they say so. Against 9 binding energies of H, O and small molecules on Ru, Rh and Ir, derived from measurements, the mean absolute error was 0.33 eV (29% of the mean size) in rev-vdW-DF2, 0.49 (43%) in r²SCAN+rVV10, 0.33 (29%) in optB88-vdW and 0.29 (25%) in RPBE. In rev-vdW-DF2, all of them were too strong. RPBE's error is mostly that of NH₃ and two alkanes, which it binds too weakly or not at all. In rev-vdW-DF2, 7 differences between them of over 0.2 eV (0.61 on average) were 25% off, and 100% had the right sign. So rev-vdW-DF2 missed our pass mark (0.2 eV and 25%, with differences under 50% off and 85% right in sign). Trends between faces are barely tested. No measured case had a halogen, a precursor or a large ligand, or was on Mo or a compound. In all 26 whole reactions that were checked against tabulated enthalpies (of metal halides, carbonyls and RuO₄), all four methods put the way from the gaseous precursor to the film too far uphill, by a mean 1.6 to 1.9 eV a molecule (47% to 57% of the mean size). Their spread doesn't show this error, and how it's shared among the steps is unknown."], "members": [{"member": "Rh(100)", "rev-vdW-DF2": -0.42, "r²SCAN+rVV10": -0.43, "optB88-vdW": -0.4, "RPBE": -0.41}, {"member": "Rh(111)", "rev-vdW-DF2": -0.24, "r²SCAN+rVV10": -0.41, "optB88-vdW": -0.16, "RPBE": 0.14}, {"member": "Rh(211)", "rev-vdW-DF2": -0.67, "r²SCAN+rVV10": -0.8, "optB88-vdW": -0.64, "RPBE": -0.43}], "agreement": {"margin": 0.05, "all methods but RPBE": {"on_each_member's_sign": {"agree": 3, "disagree": 0}, "on_each_pair's_order": {"agree": 2, "disagree": 0, "too_close_to_tell": 1}}, "all methods": {"on_each_member's_sign": {"agree": 2, "disagree": 1}, "on_each_pair's_order": {"agree": 1, "disagree": 0, "too_close_to_tell": 2}}, "r²SCAN+rVV10 against rev-vdW-DF2": {"on_each_member's_sign": {"agree": 3, "disagree": 0}, "on_each_pair's_order": {"agree": 2, "disagree": 0, "too_close_to_tell": 1}, "mean_difference": -0.103, "mean_absolute_difference_as_percent_of_the_mean_size": 23.3, "mean_absolute_difference_in_changes_between_members_as_percent_of_their_mean_size": 37.2}, "optB88-vdW against rev-vdW-DF2": {"on_each_member's_sign": {"agree": 3, "disagree": 0}, "on_each_pair's_order": {"agree": 3, "disagree": 0}, "mean_difference": 0.0433, "mean_absolute_difference_as_percent_of_the_mean_size": 9.8, "mean_absolute_difference_in_changes_between_members_as_percent_of_their_mean_size": 14.0}, "RPBE against rev-vdW-DF2": {"on_each_member's_sign": {"agree": 2, "disagree": 1}, "on_each_pair's_order": {"agree": 2, "disagree": 0, "too_close_to_tell": 1}, "mean_difference": 0.21, "mean_absolute_difference_as_percent_of_the_mean_size": 47.4, "mean_absolute_difference_in_changes_between_members_as_percent_of_their_mean_size": 86.0}}}, {"quantity": "the barrier, as the rise from the reactants to the highest of them, the top and the products, in eV", "methods_and_checks": ["Plane-wave PAW DFT. rev-vdW-DF2 made the structures and vibrations, from starts that learned potentials proposed, and r²SCAN+rVV10, optB88-vdW and RPBE are single points on those structures. optB88-vdW is close kin to rev-vdW-DF2, so their agreement shows little, and RPBE has no dispersion, so it binds large fragments too weakly. A star marks what is adsorbed. Each fragment is alone in its cell on a clean face, where a film that grows is crowded and rough. Energies are electronic, with no zero-point energy unless they say so. Against 15 barriers of small molecules on Ru, Rh, Ir and NiAl, derived from measurements (three are those of functionals that match molecular beams, one of them RPBE), the mean absolute error was 0.41 eV (46% of the mean size) in rev-vdW-DF2, 0.50 (55%) in r²SCAN+rVV10, 0.35 (39%) in optB88-vdW and 0.16 (18%) in RPBE. On average rev-vdW-DF2 put the 7 from the gas 0.56 eV (77%) too low, the 5 splittings on the surface 0.29 eV (31%) too low and the 3 recombinations 0.28 eV (22%) too high. In rev-vdW-DF2, 29 differences between them of over 0.2 eV (0.87 on average) were 58% off, and 86% had the right sign. So rev-vdW-DF2 missed our pass mark (0.2 eV and 25%, with differences under 50% off and 85% right in sign). RPBE met it. Trends between faces are barely tested. No measured case had a halogen, a precursor or a large ligand, or was on Mo or a silicide. In all 26 whole reactions that were checked against tabulated enthalpies (of metal halides, carbonyls and RuO₄), all four methods put the way from the gaseous precursor to the film too far uphill, by a mean 1.6 to 1.9 eV a molecule (47% to 57% of the mean size). Their spread doesn't show this error, and how it's shared among the steps is unknown."], "members": [{"member": "Rh(100)", "rev-vdW-DF2": 1.09, "r²SCAN+rVV10": 1.18, "optB88-vdW": 1.12, "RPBE": 1.05}, {"member": "Rh(111)", "rev-vdW-DF2": 1.0, "r²SCAN+rVV10": 0.98, "optB88-vdW": 1.02, "RPBE": 1.18}, {"member": "Rh(211)", "rev-vdW-DF2": 1.07, "r²SCAN+rVV10": 1.02, "optB88-vdW": 1.18, "RPBE": 1.45}], "agreement": {"margin": 0.05, "all methods but RPBE": {"on_each_member's_sign": {"agree": 3, "disagree": 0}, "on_each_pair's_order": {"agree": 1, "disagree": 1, "too_close_to_tell": 1}}, "all methods": {"on_each_member's_sign": {"agree": 3, "disagree": 0}, "on_each_pair's_order": {"agree": 0, "disagree": 2, "too_close_to_tell": 1}}, "r²SCAN+rVV10 against rev-vdW-DF2": {"on_each_member's_sign": {"agree": 3, "disagree": 0}, "on_each_pair's_order": {"agree": 1, "disagree": 0, "too_close_to_tell": 2}, "mean_difference": 0.00667, "mean_absolute_difference_as_percent_of_the_mean_size": 5.1, "mean_absolute_difference_in_changes_between_members_as_percent_of_their_mean_size": 155.6}, "optB88-vdW against rev-vdW-DF2": {"on_each_member's_sign": {"agree": 3, "disagree": 0}, "on_each_pair's_order": {"agree": 2, "disagree": 0, "too_close_to_tell": 1}, "mean_difference": 0.0533, "mean_absolute_difference_as_percent_of_the_mean_size": 5.1, "mean_absolute_difference_in_changes_between_members_as_percent_of_their_mean_size": 100.0}, "RPBE against rev-vdW-DF2": {"on_each_member's_sign": {"agree": 3, "disagree": 0}, "on_each_pair's_order": {"agree": 1, "disagree": 1, "too_close_to_tell": 1}, "mean_difference": 0.173, "mean_absolute_difference_as_percent_of_the_mean_size": 19.0, "mean_absolute_difference_in_changes_between_members_as_percent_of_their_mean_size": 466.7}}}]}